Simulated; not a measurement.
{"guest": "I", "face": "ε-TaN(10-11)", "about": "I in place of Ta, from the face inwards. That bears on whether it gathers at the face of a growing film of TaN, or is buried in it. The face was cut from the crystal with a = 5.21, c = 2.91 Å, with N outermost.", "method": "Plane-wave PAW DFT in VASP 6.6.1, with its usual datasets at 450 eV. rev-vdW-DF2 made the structures, from the proposals of the learned potential PET-MAD. RPBE, BEEF-vdW and r²SCAN+rVV10 are single points on those, with all lengths scaled to each one's own lattice. The face is an ideal one, in a small cell with no other defect, and energies are electronic unless they say otherwise. The slab is Ta45N45, 11.6 Å thick with its lowest 33 atoms held, in a cell of 0.84 nm² by 25.2 Å. Its k-mesh is 2×2 shifted for structures and 4×4 shifted for energies, which are extrapolated from a Gaussian smearing of 0.2 eV, and have a dipole correction. The slab's runs have no spin, and each state was tested for a magnet from one start in rev-vdW-DF2. Against rev-vdW-DF2's, lengths are +0.8% in RPBE, +0.4% in BEEF-vdW, -0.2% in r²SCAN+rVV10. The guest is counted from HI less ½ H2, in the gas, and the atom that it replaces from solid Ta, which needn't be in equilibrium with this compound.", "search": "One Ta atom was replaced in each of 4 of its planes, which belong to 2 unlike sublattices. Energies are compared within each. At each site, PET-MAD relaxed 32 starts up to 1.5 Å off the site, and DFT the lowest one or two that stayed within 2.4 Å of it and left the other atoms on theirs. Any structure in which whole planes of the film had slid was set aside, even if lower, since these values are for the unfaulted film. The guest may be lower between the atoms, on top of the face, or where a neighbour has filled the site, none of which is sought here, and nor is any barrier.", "known_errors": ["Our check against measurements, mostly quoted ones, had only lone atoms in pure metals, with no halogen and only two on a lattice site. It added the interstitials' zero-point energies. For the deepest H's energy against the enthalpy of solution in the bulk, in 14 cases (H), rev-vdW-DF2 was off by a mean 0.11 eV (24% of their mean size), and by 21% in the changes between them, which met our mark. The first figure is 42% in RPBE, 52% in BEEF-vdW and 23% in r²SCAN+rVV10. For the face's state against the deepest, beside the enthalpy of segregation, in 15 cases (C, S, Si and H), rev-vdW-DF2 was off by a mean 0.29 eV (23% of their mean size), and by 56% in the changes between them, which missed our mark. The first figure is 25% in RPBE, 25% in BEEF-vdW and 30% in r²SCAN+rVV10. Those on a lattice site were off by 0.70 eV (50%) and 0.75 eV (79%), against measurements that we had marked beforehand as weak.", "In random samples, the differences between a case's states and tops moved by a mean 0.01 eV (1% of their mean size) and at most 0.10 eV, in 174 cases, with two more k-points each way in rev-vdW-DF2. Lone atoms' formation energies then moved by a mean 0.01 eV (1% of their mean size) and at most 0.14 eV, in 171 cases. The Bader charges' grid wasn't tested.", "Our DFT code, a second code with its own datasets, differed on the energies between states and tops by a mean 0.02 eV (1% of their mean size) and at most 0.14 eV, in 122 cases, and in r²SCAN+rVV10 by a mean 0.02 eV (1% of their mean size) and at most 0.15 eV, in 122 cases. It didn't repeat the formation energies.", "On lattice sites, a larger slab moved those differences in rev-vdW-DF2 by a mean 0.11 eV (13% of their mean size) and at most 0.53 eV, in 18 cases, and the formation energies by a mean 0.09 eV (5% of their mean size) and at most 0.59 eV, in 20 cases.", "Between the atoms, a larger slab moved those differences in rev-vdW-DF2 by a mean 0.08 eV (4% of their mean size) and at most 0.37 eV, in 9 cases, and the formation energies by a mean 0.05 eV (4% of their mean size) and at most 0.20 eV, in 9 cases.", "With three times the starts, on the same potential, 1 of 119 states and 1 of 15 tops were new or over 0.05 eV lower."], "sites": [{"site_under_the_outermost_atoms_Å": 0.6, "sublattice": "A", "outcome": "No minimum was found with the guest on that site. DFT's starts ended 2 with the guest over 2.4 Å from the site."}, {"site_under_the_outermost_atoms_Å": 0.9, "sublattice": "B", "outcome": "No minimum was found with the guest on that site. DFT's starts ended 2 with one of the film's atoms moved by over 1.5 Å."}, {"site_under_the_outermost_atoms_Å": 3.3, "sublattice": "B", "the_guest_lies": "in the site", "formation_energy_eV": {"rev-vdW-DF2": 7.25, "RPBE": 7.9, "BEEF-vdW": 7.57, "r²SCAN+rVV10": 8.04, "range": "0.79 eV, 10% of their mean size", "signs": "agree"}, "in_rev-vdW-DF2": {"move_off_the_site_Å": 0.38, "height_over_the_clean_face's_outermost_atoms_Å": -3.0, "nearest_neighbours_Å": {"N": [2.29, 2.3, 2.45], "Ta": [2.64]}, "bader_charge_e": 0.19, "largest_move_of_a_film_atom_Å": 0.35, "it_and_its_neighbours_Å": "I 0.00 0.00 -3.00; N 1.72 -1.48 -3.28; N -0.17 1.84 -4.37; N -2.12 -0.89 -2.16; Ta 0.66 1.12 -0.70"}}, {"site_under_the_outermost_atoms_Å": 3.7, "sublattice": "A", "outcome": "No minimum was found with the guest on that site. DFT's starts ended 2 with one of the film's atoms moved by over 1.5 Å."}], "run_times": ["rev-vdW-DF2 single points on a crystal at several volumes in VASP, 2 runs (1 to 6 atoms): 398 to 472 s each on 16 vCPUs (AMD EPYC).", "RPBE single points on a crystal at several volumes in VASP, 2 runs (1 to 6 atoms): 25 to 100 s each on 16 vCPUs (AMD EPYC).", "BEEF-vdW single points on a crystal at several volumes in VASP, 2 runs (1 to 6 atoms): 386 to 478 s each on 16 vCPUs (AMD EPYC).", "r²SCAN+rVV10 single points on a crystal at several volumes in VASP, 2 runs (1 to 6 atoms): 97 to 345 s each on 16 vCPUs (AMD EPYC, Intel Xeon).", "a search with the learned potential PET-MAD, 5 runs (90 atoms): 83 to 157 s each on 16 vCPUs (AMD EPYC).", "rev-vdW-DF2 relaxation of a slab in VASP, with the learned potential PET-MAD choosing the steps, 10 runs (90 atoms): 679 to 4,368 s each on 16 vCPUs (AMD EPYC, Intel Xeon).", "rev-vdW-DF2 single point on a slab in VASP, with Bader's charges by critic2, 2 runs (90 atoms): 1,184 to 1,253 s each on 16 vCPUs (AMD EPYC).", "RPBE, BEEF-vdW and r²SCAN+rVV10 single points on a slab in VASP, 2 runs (90 atoms): 4,599 to 6,846 s each on 16 vCPUs (AMD EPYC, Intel Xeon).", "rev-vdW-DF2 test for spin in VASP, 2 runs (90 atoms): 1,275 to 6,000 s each on 16 vCPUs (AMD EPYC, Intel Xeon).", "rev-vdW-DF2 relaxation of a molecule, and its single points in four functionals, in VASP, 2 runs (2 atoms): 132 to 291 s each on 16 vCPUs (AMD EPYC, Intel Xeon)."]}